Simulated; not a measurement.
{"formula": "PbTe", "space_group": "Fm-3m", "property": "the elastic constants, and the bulk, shear and Young's moduli", "method": {"name": "small strains, starting from the crystal as relaxed in r²SCAN+D3", "program": "our DFT code", "run_in": "r²SCAN+D3", "as_run": ["Our DFT code strained the relaxed crystal, in r²SCAN+D3."], "in_general": "The cell is strained slightly along each independent direction, its atoms are relaxed, and the elastic constants are read from the stresses, in the ground state's own method and magnetic order. The moduli are Hill's means for a dense polycrystal at 0 K. They say how a perfect crystal gives at first, and nothing of when it yields or breaks. Our DFT code, VASP or ABINIT gives the forces and stresses, and our own scripts fit the constants to them. Outside our DFT code they also relax the atoms, and they correct VASP's stress for its cutoff."}, "notes": ["Our DFT code strained the relaxed crystal, in r²SCAN+D3."], "caution": "Some of these results are doubtful; see the notes after them.", "values": {"bulk_modulus_in_GPa": 43, "shear_modulus_in_GPa": 27, "Young's_modulus_in_GPa": 68}, "structure": {"cell": {"a": 6.493}, "sites": [["Pb", "4a", 0, 0, 0], ["Te", "4b", 0.5, 0.5, 0.5]], "relaxed_in": "r²SCAN+D3", "starting_structure": "a measured one from the Crystallography Open Database"}, "notes_on_the_results": {"notes": ["Elastic constants in GPa (atoms relaxed under strains of about 1%): C₁₁ = 123, C₁₂ = 3.9, C₄₄ = 15.5.", "A polycrystal, by Hill's mean: bulk modulus 43.5 GPa, shear modulus 27.5 GPa, Young's modulus 68.1 GPa, Poisson's ratio 0.24. The crystal is so anisotropic that the mean is only a rough guide, since Reuss's and Voigt's bounds put the shear modulus between 22.0 and 33.0 GPa."]}, "run_times": {"this_calculation": ["Our DFT code, r²SCAN+D3 relaxation in a fixed cell for the elastic constants, 2 runs (2 atoms, 7×7×7 k-mesh, 1 step): 4 to 20 s each on 4 vCPUs (Intel Xeon)."]}}